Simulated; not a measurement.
{"formula": "RaNiIO6", "space_group": "P312", "property": "band gap", "method": {"name": "HSE06, without phonons or spin–orbit coupling, but for the values that name the coupling", "program": "dft", "known_error": "In our tests on 44 magnetic insulators of 3d metals, HSE06 missed the measured gap, mostly an edge of absorption, by 0.7 eV on average, and was usually too wide."}, "notes": ["The least direct gap is taken within one spin.", "That is with the moments along c, and is only an estimate, since a magnet's band edges may be other states in the two methods.", "The remaining notes are on the crystal's structure and ground state.", "Nearly all the compounds of Ra from which the hull is built are copies of like elements' compounds, so a missing competing phase is likelier than usual.", "r²SCAN can choose the wrong magnetic order, or give one to a crystal that really has none."], "caution": "The crystal's structure or ground state is in some doubt; see the notes after the results.", "values": {"band_gap_eV": 2.26, "gap_type": "indirect", "valence_top_at": "Γ", "conduction_bottom_at": "L", "least_direct_gap_eV": 2.36, "least_direct_gap_at": "L", "band_gap_with_spin_orbit_eV": 2.26}, "structure": {"cell": {"a": 5.124, "c": 6.008}, "sites": [["Ra", "1a", 0, 0, 0], ["Ni", "1d", "1/3", "2/3", 0.5], ["I", "1f", "2/3", "1/3", 0.5], ["O", "6l", 0.3882, 0.0103, 0.6796]], "relaxed_in": "r²SCAN", "starting_structure": "a calculated one, made by putting other elements into a structure from the Materials Project or the Crystallography Open Database, with its cell estimated from like compounds, by learned potentials and a fit to DFT's volumes"}, "ground_state": {"method": "r²SCAN", "program": "dft", "energy_above_hull_meV_per_atom": 0, "band_gap_eV": 0.67, "band_gap_with_spin_orbit_eV": 0.66, "magnetic_order": "ferromagnetic", "kind_of_order_is_decided_in_this_method": false}, "notes_on_the_results": {"notes": ["Both edges belong to the majority spin.", "Spin–orbit coupling doesn't change the gap in r²SCAN on this structure, and so is taken not to change HSE06's.", "The remaining notes are on the crystal's structure and ground state.", "The magnetic order is undecided, since the lowest states are too close to rank with confidence.", "A distortion to a lower symmetry strains the crystal by up to 2.2% and shifts atoms by up to 0.10 Å, which is averaged out in the structure that is given."]}, "run_times": {"this_property": ["HSE06 single point with band energies (9 atoms, 48 k-points, bands at 3 k-points, spin-polarised): 25 s on 16 vCPUs (AMD EPYC)."]}}